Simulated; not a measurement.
{"material": "Ca₂N on GaN(000-1)", "family": "contacts to nitride semiconductors", "design": {"semiconductor": "GaN", "face": "(000-1)", "contact": "Ca2N"}, "name": "Ca₂N on GaN(000-1)", "semiconductor": "GaN", "semiconductor_face": "(000-1)", "contact": "Ca2N", "contact_structure": "relaxed from COD 2200084", "contact_space_group": "R-3m", "spin": "none, so any magnetic order is left out", "terminating_element": null, "segregated_element": null, "method": "Periodic cells of alternating semiconductor and contact, each with two interfaces and its own orientation of the contact, which takes the strain. The learned potential PET-MAD chose each cell's endings and arrangement. Our DFT code then relaxed all but the semiconductor's middle in r²SCAN (PAW, 480 eV). A barrier joins r²SCAN's Fermi level to the bulk's HSE06 band edges through the electrostatic potential in that middle, with spin–orbit coupling in the valence edge. It is the named face's, and the interface energy is the mean of that face's and the opposite one's. The interface energy is against the bulk semiconductor and the strained contact, whose strain energy is the learned potential's, at the chemical potentials given, which are in the middle of any range that is left free, and against the pure element for any added atoms. That with no reservoir has each cell at the potentials that favour it least, of those that the two crystals allow. A relaxation has settled once its forces are under 0.12 eV/Å and the next step promises under 0.03 eV, or once they are under 0.35 eV/Å and two steps have gained under 0.03 eV.", "check_against_measurements": {"summary": "This method failed its comparison with measurements on such contacts. Against published electron barriers of 13 contacts on GaN and AlN, it was 1.16 eV off (root mean square), though studies of n-type and p-type layers differ by more than that among themselves. Within one study, the difference between two contacts was 1.00 eV off, which is worse than the 0.42 eV of predicting none. AlGaN₂, BN, most compounds and interface energies are unchecked. That comparison came before the search was made to favour stoichiometric faces, and a rerun of most of its cases was still worse than predicting none. The calculated gaps of GaN and AlN are 3.15 and 5.61 eV, against a measured 3.43 (Liu et al., MRS Proceedings) and 6.02 (Physical Review B 82, 075208, 2010). So these values are this method's, and aren't known to be a real contact's.", "properties": {}}, "notes": ["with one cell, the barrier is that of the arrangement found, and another search could give a different one", "on this polar face the barrier is rough, as the potential's slope in the semiconductor's middle is followed in a straight line to the face", "every interface is clean and at 0 K; the search lets the outer 3 to 4 Å of each crystal mix, which for a reactive metal can take up most or all of the contact, as that may be only 11 Å thick", "the search is short and can miss the lowest arrangement, and the barriers have no image lowering or band bending", "the k-mesh is shifted to leave out the zone's centre, so states at a band's very edge aren't sampled; a negative barrier means that the Fermi level lies in the band, and its size is rough", "VASP supplied the band edges' small steps from the k-mesh to the true extrema, and the spin–orbit shift", "the search could add or remove outer atoms, so the element that meets the contact needn't be the one that usually ends this face"], "caution": "Some of these results are doubtful; see the notes after them.", "electron_barrier_eV": 3.04, "hole_barrier_eV": 0.11, "hse06_band_gap_eV": 3.15, "interface_energy_J_per_m2": 0.85, "interface_energy_with_no_reservoir_J_per_m2": 1.0, "values_are": "means over the cells", "cells_without_a_result": 0, "barrier_standard_error_eV": 0.27, "barrier_standard_error_is": "from the 0.27 eV by which such a contact's cells usually scatter", "chemical_potentials_against_the_elements_eV": {"Ga": -0.65, "N": -0.65, "Ca": -1.02}, "cells": [{"contact_face": "(0001)", "contact_strains_percent": [2.5, 2.5], "area_angstrom2": 35.2, "formula": "Ca18Ga32N42", "electron_barrier_eV": 3.04, "hole_barrier_eV": 0.11, "interface_energy_J_per_m2": 0.85, "rough_electron_barrier_at_the_opposite_face_eV": 1.07, "depth_of_the_deepest_atom_whose_bonding_differs_from_the_bulks_angstrom": 5.1, "k_mesh": [6, 6, 1], "largest_force_eV_per_angstrom": 0.103, "relaxation_settled": true, "thickest_mixed_layer_angstrom": 0.0, "contact_atoms": 27, "contact_atoms_over_3.6_angstrom_from_the_semiconductors": 17, "structure_from_the_learned_potential": {"lattice_angstrom": [[6.377, 0.0, 0.0], [3.188, 5.523, 0.0], [0.181, -1.351, 39.725]], "species": ["Ca", "Ca", "Ca", "N", "N", "N", "Ca", "Ca", "Ca", "N", "N", "Ga", "Ga", "N", "Ga", "N", "Ga", "N", "Ga", "Ga", "Ga", "Ga", "N", "N", "N", "N", "Ga", "Ga", "Ga", "Ga", "N", "N", "N", "N", "Ga", "Ga", "Ga", "Ga", "N", "N", "N", "N", "Ga", "Ga", "Ga", "Ga", "N", "N", "N", "N", "Ga", "Ga", "Ga", "Ga", "N", "N", "N", "N", "Ga", "Ga", "Ga", "Ga", "N", "N", "N", "N", "Ga", "Ga", "Ga", "Ga", "N", "N", "N", "N", "Ca", "Ca", "Ca", "N", "N", "N", "Ca", "Ca", "Ca", "Ca", "Ca", "Ca", "N", "N", "N", "Ca", "Ca", "Ca"], "cartesian_positions_angstrom": [[6.602, 2.163, -13.802], [3.438, 0.315, -13.772], [3.434, 3.999, -13.692], [7.686, 4.004, -12.666], [1.3, 0.322, -12.682], [4.478, 2.146, -12.622], [2.238, 2.063, -11.345], [5.729, 3.956, -11.29], [5.557, 0.498, -11.285], [6.695, 2.104, -9.9], [2.871, -0.158, -9.109], [1.216, 0.954, -8.554], [6.238, 3.344, -8.462], [9.355, 5.48, -7.585], [4.183, 0.592, -7.75], [4.639, 2.618, -7.536], [3.059, 3.61, -7.724], [1.457, 2.669, -7.451], [-0.004, 0.018, -5.523], [1.528, 2.717, -5.488], [3.228, 0.018, -5.582], [4.791, 2.753, -5.507], [4.828, 0.945, -4.831], [6.356, 3.698, -4.879], [1.6, 0.887, -4.881], [3.161, 3.671, -4.93], [4.783, 0.92, -2.917], [6.377, 3.682, -2.917], [1.594, 0.92, -2.917], [3.188, 3.682, -2.917], [0.0, 0.0, -2.277], [1.594, 2.761, -2.277], [3.188, 0.0, -2.277], [4.783, 2.761, -2.277], [0.0, 0.0, -0.32], [1.594, 2.761, -0.32], [3.188, 0.0, -0.32], [4.783, 2.761, -0.32], [4.783, 0.92, 0.32], [6.377, 3.682, 0.32], [1.594, 0.92, 0.32], [3.188, 3.682, 0.32], [4.783, 0.92, 2.277], [6.377, 3.682, 2.277], [1.594, 0.92, 2.277], [3.188, 3.682, 2.277], [0.0, 0.0, 2.917], [1.594, 2.761, 2.917], [3.188, 0.0, 2.917], [4.783, 2.761, 2.917], [-0.003, 0.004, 4.88], [1.595, 2.764, 4.878], [3.192, 0.005, 4.88], [4.784, 2.76, 4.88], [4.782, 0.922, 5.514], [6.377, 3.684, 5.498], [1.593, 0.922, 5.498], [3.189, 3.683, 5.498], [6.37, 3.692, 7.464], [1.591, 0.914, 7.465], [3.198, 3.687, 7.465], [4.782, 0.924, 7.498], [7.97, 2.764, 8.062], [3.194, 5.518, 8.086], [4.786, 2.774, 8.087], [6.366, 5.524, 8.087], [1.597, 2.767, 10.004], [9.558, 5.521, 10.075], [4.793, 2.764, 10.076], [3.183, 0.013, 10.076], [4.781, 0.924, 10.591], [3.192, 3.67, 10.758], [1.577, 0.931, 10.759], [6.389, 3.697, 10.761], [4.762, 4.596, 12.58], [7.938, 2.749, 12.739], [4.75, 0.909, 12.9], [5.82, 2.726, 14.195], [8.981, 4.601, 14.199], [2.645, 0.923, 14.198], [3.687, 2.786, 15.219], [6.907, 0.891, 15.222], [6.846, 4.571, 15.222], [5.756, 2.674, 19.507], [8.946, 4.513, 19.507], [2.568, 0.833, 19.506], [6.818, 4.514, 20.711], [6.818, 0.832, 20.709], [3.629, 2.673, 20.716], [4.698, 0.834, 21.95], [7.883, 2.675, 21.949], [4.697, 4.518, 21.948]]}, "structure_relaxed_in_r2scan": {"lattice_angstrom": [[6.377, 0.0, 0.0], [3.188, 5.523, 0.0], [0.196, -1.366, 39.771]], "species": ["Ca", "Ca", "Ca", "N", "N", "N", "Ca", "Ca", "Ca", "N", "N", "Ga", "Ga", "N", "Ga", "N", "Ga", "N", "Ga", "Ga", "Ga", "Ga", "N", "N", "N", "N", "Ga", "Ga", "Ga", "Ga", "N", "N", "N", "N", "Ga", "Ga", "Ga", "Ga", "N", "N", "N", "N", "Ga", "Ga", "Ga", "Ga", "N", "N", "N", "N", "Ga", "Ga", "Ga", "Ga", "N", "N", "N", "N", "Ga", "Ga", "Ga", "Ga", "N", "N", "N", "N", "Ga", "Ga", "Ga", "Ga", "N", "N", "N", "N", "Ca", "Ca", "Ca", "N", "N", "N", "Ca", "Ca", "Ca", "Ca", "Ca", "Ca", "N", "N", "N", "Ca", "Ca", "Ca"], "cartesian_positions_angstrom": [[6.615, 2.149, -13.763], [3.447, 0.304, -13.744], [3.44, 3.986, -13.659], [7.696, 3.992, -12.665], [1.313, 0.308, -12.679], [4.487, 2.127, -12.618], [2.252, 2.02, -11.301], [5.748, 3.938, -11.272], [5.56, 0.491, -11.24], [6.697, 2.116, -9.91], [2.884, -0.127, -9.158], [1.224, 0.969, -8.544], [6.246, 3.362, -8.458], [9.358, 5.488, -7.596], [4.188, 0.604, -7.76], [4.642, 2.631, -7.546], [3.062, 3.621, -7.696], [1.459, 2.678, -7.461], [-0.006, 0.024, -5.521], [1.525, 2.72, -5.492], [3.231, 0.023, -5.58], [4.793, 2.754, -5.509], [4.829, 0.95, -4.832], [6.356, 3.7, -4.886], [1.599, 0.892, -4.889], [3.162, 3.675, -4.94], [4.783, 0.92, -2.917], [6.377, 3.682, -2.917], [1.594, 0.92, -2.917], [3.188, 3.682, -2.917], [0.0, 0.0, -2.277], [1.594, 2.761, -2.277], [3.188, 0.0, -2.277], [4.783, 2.761, -2.277], [0.0, 0.0, -0.32], [1.594, 2.761, -0.32], [3.188, 0.0, -0.32], [4.783, 2.761, -0.32], [4.783, 0.92, 0.32], [6.377, 3.682, 0.32], [1.594, 0.92, 0.32], [3.188, 3.682, 0.32], [4.783, 0.92, 2.277], [6.377, 3.682, 2.277], [1.594, 0.92, 2.277], [3.188, 3.682, 2.277], [0.0, 0.0, 2.917], [1.594, 2.761, 2.917], [3.188, 0.0, 2.917], [4.783, 2.761, 2.917], [-0.001, 0.003, 4.88], [1.596, 2.763, 4.878], [3.192, 0.004, 4.88], [4.785, 2.76, 4.88], [4.784, 0.922, 5.516], [6.378, 3.684, 5.5], [1.595, 0.922, 5.5], [3.191, 3.683, 5.5], [6.367, 3.688, 7.462], [1.588, 0.91, 7.463], [3.195, 3.683, 7.463], [4.779, 0.92, 7.494], [7.97, 2.762, 8.07], [3.193, 5.515, 8.094], [4.785, 2.771, 8.095], [6.365, 5.521, 8.094], [1.599, 2.766, 10.005], [9.562, 5.52, 10.077], [4.797, 2.762, 10.077], [3.188, 0.012, 10.076], [4.781, 0.921, 10.616], [3.186, 3.663, 10.785], [1.576, 0.928, 10.784], [6.389, 3.691, 10.784], [4.766, 4.593, 12.575], [7.947, 2.751, 12.739], [4.754, 0.91, 12.912], [5.82, 2.732, 14.209], [8.986, 4.603, 14.213], [2.646, 0.924, 14.214], [3.694, 2.785, 15.229], [6.915, 0.889, 15.229], [6.854, 4.567, 15.231], [5.756, 2.682, 19.449], [8.946, 4.518, 19.45], [2.566, 0.836, 19.45], [6.82, 4.515, 20.686], [6.821, 0.834, 20.678], [3.632, 2.675, 20.688], [4.699, 0.832, 21.905], [7.883, 2.671, 21.908], [4.695, 4.513, 21.909]]}}], "notes_on_the_results": {"notes": ["at hole barriers under 0.55 eV the Fermi level is inside r²SCAN's own valence band, whose holes may hold the barrier up", "the search could add or remove atoms at the chemical potentials given, as if from a reservoir, and the interface energy includes what that gained; had the two crystals been their only source, with pure elements left over, the same cells would give 1.00 J/m², or less if those elements reacted in turn"]}, "run_times": ["structure search with the learned potential PET-MAD (92 atoms): 422 s on 16 vCPUs (AMD EPYC).", "r²SCAN relaxation in our DFT code (92 atoms): 56 s on 16 vCPUs (AMD EPYC).", "r²SCAN single point in our DFT code (92 atoms): 659 s on 16 vCPUs (Intel Xeon)."]}